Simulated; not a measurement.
{"formula": "V3O7", "space_group": "Pmmn", "property": "relaxed structure and formation energy", "method": {"name": "r²SCAN+U+rVV10 (U = 1 eV on V)", "program": "dft", "known_error": "On oxides and halides with a U in our tests, it missed measured formation enthalpies by 0.03 eV per atom and volumes by 2% on average. Its competing phases and elements may have used any of our builds. Put on one zero, their energies agreed within 0.13 meV per atom in nine of ten, but about one magnetic run in fifty ended in another state."}, "notes": ["A learned potential took the relaxation's first steps, and DFT finished it. No distortion of lower symmetry was looked for, except any that an order of spins or orbitals brings, so the crystal may be unstable against one.", "The hull is built from a list of measured and predicted phases of these elements, in the same method. Most of those were relaxed by a learned potential and then loosely by DFT, which in a few left the potential's cell as it was.", "The energies of the metals with a U, and of O₂, F₂ and Cl₂, each have a shift that is fitted to measured formation enthalpies.", "A label such as V1 counts that element's sites, in the structure's order.", "The formation energy is relative to V's fitted energy and O₂'s fitted energy.", "In our tests on six oxides and oxyhalides of Ti or V with one d electron, the gap in r²SCAN with a U was 0.1 to 0.7 eV too narrow in three, but about 0.8 too wide in the three whose measured gaps are only 0.1 to 0.2 eV.", "r²SCAN+U+rVV10 can choose the wrong magnetic order, or give one to a crystal that really has none.", "A U can give moments to a compound with one d electron that really has none, as it does the metal SrVO₃, and VO₂, whose ions really pair."], "caution": "Some of these results are doubtful; see the notes after them.", "structure": {"origin_choice": 2, "cell": {"a": 5.393, "b": 10.659, "c": 4.196}, "sites": [["V", "2a", 0.25, 0.25, 0.119], ["V", "4e", 0.25, 0.5234, 0.8878], ["O", "2a", 0.25, 0.25, 0.4977], ["O", "4e", 0.25, 0.5294, 0.5128], ["O", "8g", 0.0206, 0.1144, 0.9989]], "relaxed_in": "r²SCAN+U+rVV10 (U = 1 eV on V)", "before_relaxation": {"source": "a calculated one from the Alexandria database", "space_group": "Pmmn", "origin_choice": 2, "cell": {"a": 5.416, "b": 10.825, "c": 4.72}, "sites": [["V", "2a", 0.25, 0.25, 0.111], ["V", "4e", 0.25, 0.5221, 0.8877], ["O", "2a", 0.25, 0.25, 0.4542], ["O", "4e", 0.25, 0.5359, 0.5492], ["O", "8g", 0.0199, 0.1139, 0.9897]]}}, "values": {"formation_energy_eV_per_atom": -2.289, "energy_above_hull_meV_per_atom": 43, "band_gap_eV": 0.94, "gap_is_direct": false, "least_direct_gap_eV": 1.15, "density_g_per_cm3": 3.65, "volume_Å3_per_atom": 12.06, "magnetic_order": "ferromagnetic", "kind_of_order_is_decided_in_this_method": false, "net_moment_μB_per_formula_unit": 1.0, "dimensions_of_bonding": 3, "is_polar": false, "nearest_neighbours_Å": {"V–O": 1.58}, "neighbours": {"V1": "5 O (1 at 1.59 and 4 at 1.97 Å) [VO₅ square pyramid; 1 more O at 2.61 Å]", "V2": "5 O (1 at 1.58, 2 at 1.82 and 2 at 1.98 Å) [distorted VO₅ square pyramid; 1 more O at 2.62 Å]", "O1": "1 V at 1.59 Å", "O2": "1 V at 1.58 Å", "O3": "3 V (1 at 1.82, 1 at 1.97 and 1 at 1.98 Å)"}, "shortest_distances_of_other_pairs_Å": {"V–V": 2.9}, "lowest_mixture_of_other_formulas": [{"formula": "V2O5", "space_group": "P4/n", "share_of_atoms": 0.7, "formation_energy_eV_per_atom": -2.272, "structure_is_from": "our own calculations"}, {"formula": "VO2", "space_group": "P2_1/c", "share_of_atoms": 0.3, "formation_energy_eV_per_atom": -2.473, "structure_is_from": "our own calculations"}], "energy_above_that_mixture_meV_per_atom": 43}, "measured": ["Measured on V3O7 (C2/c): density 3.46 g/cm³ (single crystal, macroscopic density).", "Measured on V3O7 (C2/c): density 3.61 g/cm³.", "Measured on V3O7 (C2/c): formation enthalpy -2327.9 kJ/mol (298 K)."], "notes_on_the_results": {"notes": ["The lowest orders that were compared lie within 1 meV per magnetic atom of each other, so in this method the crystal would order only below about 10 K, if at all, unless other pairs of spins couple more strongly.", "Through its 5 O, V1 shares edges with 2 V, and corners with 4 V (V–O–V 146°). Through its 5 O, V2 shares edges with 3 V, and corners with 2 V (V–O–V 146°).", "The strongest bonds, judged by their lengths, form a three-dimensional network only if contacts that aren't among the listed neighbours are counted too, of which the shortest is V–O at 2.61 Å.", "Another structure of this formula, one from the Materials Project in space group C2/c, lies 36 meV per atom below the crystal. That structure has a formation energy of −2.325 eV per atom and 12.0 Å³ per atom, and is listed with 60 atoms in its primitive cell. On its own mesh of k-points, that structure's gap is 0.8 eV in r²SCAN+U+rVV10 (a full calculation may find another magnetic order, and a gap that differs by about 1 eV). The Materials Project or the COD lists a sample in that space group.", "The V₂O₅ in the mixture lies 12 meV per atom below a measured form, which is in space group Pmmn (COD 2020756).", "The magnetic order is undecided, since the lowest states are too close to rank with confidence.", "Occupations of the d shells' natural orbitals, out of 1 for each spin, with U = 1 eV on V: V1, majority 0.94, 0.37, 0.31, 0.30, 0.23 and minority 0.32, 0.24 × 2, 0.22, 0.07; V2, majority 0.39, 0.34 × 2, 0.33, 0.24 and minority 0.39, 0.33, 0.32 × 2, 0.20.", "The electrons with a U may settle in several states, and this is the lowest that a search found in this cell.", "The band gap is indirect, from the zone-boundary point k = (0.5, 0.5, 0.5) to Γ. Both edges of the gap belong to the majority spin. The least direct gap within one spin lies at Γ. Here k is in the reciprocal axes of the conventional cell."]}, "run_times": {"relaxation_and_ground_state": ["The learned potential PET-OMat, first guess at the structure, which DFT may not use (20 atoms): 9 s on 4 vCPUs (Intel Xeon).", "r²SCAN+U+rVV10 single point, 5 runs (20 atoms): from 12 s (24 k-points, spin-polarised, light settings) to 21 s (48 k-points, spin-polarised) on 4 vCPUs (AMD EPYC), summing to 79 s.", "r²SCAN+U+rVV10 single point, 24 runs: from 8 s (20 atoms, 108 k-points, spin-polarised, light settings) to 48 s (40 atoms, 84 k-points, spin-polarised) on 16 vCPUs (AMD EPYC), summing to 7.1 min.", "r²SCAN+U+rVV10 search for the lowest filling of the orbitals, 2 runs (20 atoms, spin-polarised, light settings): 14 s (18 k-points) and 18 s (8 k-points) on 4 vCPUs (AMD EPYC).", "r²SCAN+U+rVV10 relaxation, 6 runs: from 11 s (20 atoms, 168 k-points, 2 steps) to 92 s (40 atoms, 32 k-points, spin-polarised, 11 steps) on 16 vCPUs (AMD EPYC), summing to 3.0 min.", "r²SCAN+U+rVV10 single point with band energies, 2 runs (20 atoms, 168 k-points, spin-polarised): 10 s (bands at 38 k-points) and 26 s (bands at 123 k-points) on 16 vCPUs (AMD EPYC).", "Together these used 3.0 vCPU-hours."]}}